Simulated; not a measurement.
{"formula": "Fe4Pd5Au", "space_group": "P4/mmm", "property": "orbital make-up of the electronic states", "method": {"name": "r²SCAN, with Löwdin's projections of the states", "program": "our DFT code", "known_error": "In our tests on 61 crystals, our DFT code and VASP agreed within 0.05 eV on a centre and 1 point on a share nine times in ten, but another choice of orbitals often changes a share by 10 to 60% of itself, and typically moves a centre by 0.1 eV, or by 0.3 for an early metal's d and 0.7 for a metal's p."}, "notes": ["Our DFT code projects the states on free atoms' orbitals, made orthogonal by Löwdin's method, and our own script averages over energy, so counts and shares are approximate.", "A shell's centre is the mean energy of the middle 80% of its filled states, over all its element's atoms, and its marks are the means around their 10% and 90% points. Its count includes its share of the bonds, so a formally empty shell has one too.", "Energies are from the Fermi level, and states are counted down to −12 eV. A shell may have gaps between its marks, so its centre is a mean and needn't be a level. Weight in a distant band can pull a mark far out, and the centre too.", "Densities of states are of both spins, and are converged to about 5%, except beside narrow peaks and in dips. Those at the Fermi level are averaged over about 0.1 eV, so beside a steep edge they take in its tail.", "The rest of the states lies in shells that aren't named, such as most elements' outer s, or in no orbital, as between the atoms. Most metals' empty p shells aren't projected on, so their neighbours' counts and shares take in part of that weight.", "These states are calculated without spin–orbit coupling, which would split Au 5d.", "The remaining notes are on the crystal's structure and ground state.", "r²SCAN puts the magnetic metals Cr, Fe and Co too low in energy beside many of their compounds, so one that has been made can seem unstable, most of all where that element is among its competing phases.", "r²SCAN can give a metal moments that are too large, or that the real one lacks, and can choose the wrong order."], "caution": "The crystal's structure or ground state is in some doubt; see the notes after the results.", "values": {"filled_shells": {"Fe 3d": {"electrons_per_atom": 6.5, "centre_eV": -3.3, "lower_mark_eV": -5.3, "upper_mark_eV": -0.7}, "Pd 4d": {"electrons_per_atom": 9.3, "centre_eV": -3.3, "lower_mark_eV": -5.4, "upper_mark_eV": -1.4}, "Au 5d": {"electrons_per_atom": 9.7, "centre_eV": -4.4, "lower_mark_eV": -6.2, "upper_mark_eV": -2.0}}, "states_at_the_fermi_level_per_eV_per_atom": 0.65, "mean_states_per_eV_per_atom_in_ranges_from_the_fermi_level": {"−1.5 to 0 eV": 0.79, "−0.3 to 0 eV": 0.68, "0 to 0.3 eV": 0.61, "0 to 1.5 eV": 0.77}, "shares_at_the_fermi_level_percent": {"Fe 3d": 57, "Pd 4d": 20, "Au 5d": 2, "the rest": 21}, "states_at_the_fermi_level_per_eV_per_atom_of_its_element": {"Fe 3d": 0.91, "Pd 4d": 0.26, "Au 5d": 0.13}}, "structure": {"cell": {"a": 2.74, "c": 18.966}, "sites": [["Fe", "2g", 0, 0, 0.0973], ["Fe", "2g", 0, 0, 0.2919], ["Pd", "1c", 0.5, 0.5, 0], ["Pd", "2h", 0.5, 0.5, 0.1944], ["Pd", "2h", 0.5, 0.5, 0.386], ["Au", "1b", 0, 0, 0.5]], "relaxed_in": "r²SCAN", "starting_structure": "a calculated one from the Alexandria database"}, "ground_state": {"method": "r²SCAN", "program": "our DFT code", "energy_above_hull_meV_per_atom": 15, "magnetic_order": "ferromagnetic", "kind_of_order_is_decided_in_this_method": false}, "notes_on_the_results": {"notes": ["Within 1.5 eV of the Fermi level the density of states, per eV and atom and averaged over about 0.1 eV, is highest (1.44) at the lower end of that range. Within 1.5 eV of the Fermi level it is lowest (0.53) at +0.55 eV.", "The remaining notes are on the crystal's structure and ground state.", "The magnetic order is undecided, since the lowest states are too close to rank with confidence."]}, "run_times": {"this_property": ["Our DFT code, r²SCAN single point with density of states (10 atoms, 507 k-points, 2,304-point k-mesh for the density of states, spin-polarised): 52 s on 16 vCPUs (AMD EPYC)."]}}